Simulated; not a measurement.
{"formula": "ScTi5Ir6", "space_group": "Immm", "property": "relaxed structure and formation energy", "method": {"name": "r²SCAN", "program": "dft", "known_error": "On alloys and other crystals with few anions or none in our tests, it missed measured formation enthalpies by 0.05 eV per atom and volumes by 1.5% on average. Its competing phases and elements may have used any of our builds. Put on one zero, their energies agreed within 0.13 meV per atom in nine of ten, but about one magnetic run in fifty ended in another state."}, "notes": ["A learned potential took the relaxation's first steps, and DFT finished it. No distortion of lower symmetry was looked for, except any that an order of spins or orbitals brings, so the crystal may be unstable against one.", "The values with spin–orbit coupling rest on a further run, with no atom moved. All the others leave it out.", "The hull is built from a list of measured and predicted phases of these elements, in the same method. Most of those were relaxed by a learned potential and then loosely by DFT, which in a few left the potential's cell as it was.", "In our tests the cohesive energies of 22 transition metals missed by 0.4 eV per atom on average, and a compound carries its elements' errors in proportion.", "The states at the Fermi level are averaged over about 0.1 eV.", "A label such as Ti1 counts that element's sites, in the structure's order.", "The formation energy is relative to hcp Sc (ferromagnetic in r²SCAN, unlike the real metal; the moments lower that metal by about 40 meV per Sc atom), ω-Ti (lower in r²SCAN than its usual form) and fcc Ir.", "Our list of phases has no other structure of this formula, so none was compared."], "values": {"formation_energy_eV_per_atom": -0.956, "energy_above_hull_meV_per_atom": 29, "cohesive_energy_eV_per_atom": 6.8, "band_gap_eV": 0.0, "states_at_fermi_level_per_eV_per_atom": 0.86, "unenhanced_sommerfeld_coefficient_mJ_per_K2_per_mol_of_atoms": 2.04, "density_g_per_cm3": 13.12, "volume_Å3_per_atom": 15.16, "magnetic_order": "none", "formation_energy_with_spin_orbit_eV_per_atom": -0.949, "band_gap_with_spin_orbit_eV": 0.0, "states_at_fermi_level_with_spin_orbit_per_eV_per_atom": 0.83, "dimensions_of_bonding": 3, "is_polar": false, "nearest_neighbours_Å": {"Ti–Ir": 2.61, "Sc–Ir": 2.81}, "neighbours": {"Sc": "8 Ir (4 at 2.81 and 4 at 2.86 Å) and 6 Ti (4 at 2.86 and 2 at 3.46 Å)", "Ti1": "8 Ir (4 at 2.61 and 4 at 2.64 Å), 4 Ti at 3.07 Å and 2 Sc at 3.46 Å", "Ti2": "8 Ir (6 at 2.65 and 2 at 2.70 Å) and 6 Ti (2 at 2.95, 2 at 3.07 and 2 at 3.47 Å)", "Ti3": "8 Ir (2 at 2.71, 2 at 2.73 and 4 at 2.82 Å), 2 Sc at 2.86 Å and 4 Ti (2 at 2.95 and 2 at 3.47 Å)", "Ir1": "6 Ti (2 at 2.61, 2 at 2.70 and 2 at 2.73 Å), 2 Sc at 2.86 Å and 5 Ir (4 at 2.98 and 1 at 3.06 Å)", "Ir2": "7 Ti at 2.64 to 2.82 Å, 1 Sc at 2.81 Å and 4 Ir (2 at 2.93 and 2 at 2.98 Å)"}, "lowest_mixture_of_other_formulas": [{"formula": "TiIr", "space_group": "Cmmm", "share_of_atoms": 0.833, "formation_energy_eV_per_atom": -0.957, "structure_is_from": "OQMD"}, {"formula": "ScIr", "space_group": "Pm-3m", "share_of_atoms": 0.167, "formation_energy_eV_per_atom": -1.122, "structure_is_from": "the Materials Project"}], "energy_above_that_mixture_meV_per_atom": 29}, "structure": {"cell": {"a": 4.228, "b": 6.918, "c": 12.44}, "sites": [["Sc", "2a", 0, 0, 0], ["Ti", "2d", 0.5, 0, 0.5], ["Ti", "4i", 0, 0, 0.321], ["Ti", "4j", 0.5, 0, 0.1554], ["Ir", "4h", 0, 0.2215, 0.5], ["Ir", "8l", 0, 0.2687, 0.1691]], "relaxed_in": "r²SCAN", "before_relaxation": {"source": "a calculated one from the Alexandria database", "space_group": "Immm", "cell": {"a": 4.25, "b": 6.945, "c": 12.512}, "sites": [["Sc", "2a", 0, 0, 0], ["Ti", "2d", 0.5, 0, 0.5], ["Ti", "4i", 0, 0, 0.322], ["Ti", "4j", 0.5, 0, 0.1572], ["Ir", "4h", 0, 0.2237, 0.5], ["Ir", "8l", 0, 0.267, 0.1691]]}}, "notes_on_the_results": {"notes": ["No lower state came from starting with parallel or opposed spins."]}, "run_times": {"relaxation_and_ground_state": ["The learned potential PET-MAD, first guess at the structure, which DFT may not use (12 atoms): 13 s on 4 vCPUs (AMD EPYC).", "r²SCAN single point, 16 runs (12 atoms): from 16 s (48 k-points, spin-polarised) to 47 s (192 k-points, spin-polarised, light settings) on 4 vCPUs (AMD EPYC), summing to 8.1 min.", "r²SCAN single point, 5 runs (spin-polarised, light settings): from 18 s (12 atoms, 192 k-points) to 32 s (24 atoms, 120 k-points) on 16 vCPUs (AMD EPYC), summing to 2.0 min.", "r²SCAN relaxation, 2 runs (12 atoms): 12 s (243 k-points, 6 steps) and 17 s (480 k-points, 4 steps) on 16 vCPUs (AMD EPYC).", "r²SCAN single point with band energies (12 atoms, 240 k-points, bands at 192 k-points): 10 s on 16 vCPUs (AMD EPYC).", "r²SCAN single point with density of states (12 atoms, 135 k-points, 1,080-point k-mesh for the density of states): 11 s on 16 vCPUs (AMD EPYC).", "r²SCAN+SOC single point with density of states (12 atoms, 135 k-points, 1,080-point k-mesh for the density of states): 40 s on 16 vCPUs (AMD EPYC).", "Together these used 89 vCPU-minutes."]}}